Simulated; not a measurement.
{"material": "MoTeS on MoSe₂", "family": "stacked monolayers of transition-metal dichalcogenides", "design": {"first": "MoSe2", "second": "MoTeS"}, "what": "The band offsets of one monolayer on another. The barrier for an electron is the second sheet's conduction edge less the first's, and for a hole the first's valence edge less the second's. Where a sheet's two faces are of different elements, the one named last faces the other sheet. A polar sheet's free structure may be given either way up. No sheet's stability was tested. Structures are Cartesian, in Å.", "method": "Each free sheet is relaxed in r²SCAN+rVV10 within its structure type, after a rough relaxation in PBEsol. Its band edges against the vacuum are HSE06's, with r²SCAN's shift by spin–orbit coupling. A slightly strained common cell, relaxed in r²SCAN+rVV10, adds the dipole that joining makes. It stands for a twisted or incommensurate stack, on which the spacing and binding depend. The sheets' mixing of states and screening of each other are left out, as are excitons, and an alloy is one ordered cell. All is in VASP, without spin polarisation.", "check_against_measurements": {"summary": "Five measured barriers for electrons, all between dichalcogenides of Mo, W or Pt, were missed by 0.07 eV on average, and the difference between two that share a sheet by 0.13 eV, against 0.29 for predicting no change. Three are differences of excitons' energies that neglect their binding, so are probably too small (Baranowski 2017, Catanzaro 2023, Zhao 2024), one is converted from a valence offset (Li 2021, with Goryca 2019's gaps), and the only one from tunnelling spectra was missed by 0.26 eV (Zhang 2025). No polar sheet, no sheet of Zr, Hf or Pd, and no gap or binding energy was checked.", "properties": {"barrier for electrons": {"bar": "missed, with only five measured junctions and four independent changes, where it asks for six of each (their error in a change was 0.13 eV, against 0.29 for predicting none)", "least_change_taken_as_resolved": "0.3 eV"}}, "failed": {"barrier for holes": "an error in a change of 1.12 eV, against a bar of 0.35 and 1.07 for predicting no change, mostly through three doubtful measurements among nine"}}, "first": {"name": "MoSe2", "formula": "MoSe2", "structure_type": "trigonal prisms, like MoS₂", "edges_against_the_facing_vacuum_eV": {"r2SCAN": {"valence": -5.551, "conduction": -3.987}, "HSE06": {"valence": -5.744, "conduction": -3.84}, "HSE06_with_spin_orbit_shift": {"valence": -5.643, "conduction": -3.849}}, "edges_in_this_cell's_zone": ["K", "K"], "gap_eV": 1.795, "least_direct_gap_eV": 1.795, "vacuum_rise_from_far_to_facing_side_eV": 0.0, "before_relaxing": {"symbols": ["Se", "Mo", "Se"], "cell": [[3.3536, 0.0, 0.0], [-1.6768, 2.904303, 0.0], [0.0, 0.0, 17.349461]], "positions": [[-0.0, 1.936202, 7.0], [0.0, 0.0, 8.674731], [-0.0, 1.936202, 10.349461]]}, "relaxed": {"symbols": ["Se", "Mo", "Se"], "cell": [[3.307754, 0.0, 0.0], [-1.653877, 2.864599, 0.0], [0.0, 0.0, 17.318361]], "positions": [[-0.0, 1.909733, 7.0], [-0.0, 0.0, 8.65918], [-0.0, 1.909733, 10.318361]]}}, "second": {"name": "MoTeS", "formula": "MoTeS", "structure_type": "trigonal prisms, like MoS₂", "edges_against_the_facing_vacuum_eV": {"r2SCAN": {"valence": -6.036, "conduction": -4.918}, "HSE06": {"valence": -6.316, "conduction": -4.807}, "HSE06_with_spin_orbit_shift": {"valence": -6.302, "conduction": -4.812}}, "edges_in_this_cell's_zone": ["0.06 Å⁻¹ from Γ", "K"], "gap_eV": 1.49, "least_direct_gap_eV": 1.747, "vacuum_rise_from_far_to_facing_side_eV": 1.564, "before_relaxing": {"symbols": ["S", "Mo", "Te"], "cell": [[3.1571, 0.0, 0.0], [-1.57855, 2.734129, 0.0], [0.0, 0.0, 17.622371]], "positions": [[-0.0, 1.822753, 7.0], [0.0, 0.0, 8.576602], [-0.0, 1.822753, 10.622371]]}, "relaxed": {"symbols": ["S", "Mo", "Te"], "cell": [[3.353592, 0.0, 0.0], [-1.676796, 2.904296, 0.0], [0.0, 0.0, 17.358721]], "positions": [[-0.0, 1.936197, 7.0], [-0.0, 0.0, 8.468787], [-0.0, 1.936197, 10.358721]]}}, "alignment": "type II, with electrons in MoTeS and holes in MoSe₂, 0.92 eV apart", "barriers_from_first_into_second_eV": {"electron": -0.873, "hole": 0.568}, "stack": {"principal_strains": [[0.007, 0.007], [-0.0068, -0.0068]], "spacing_A": 3.416, "rigid_binding_meV_per_A2": 17.63, "rise_of_second_sheet_by_the_dipole_eV": 0.091, "before_relaxing": {"symbols": ["Se", "Mo", "Se", "Se", "Mo", "Se", "Se", "Mo", "Se", "Se", "Mo", "Se", "Se", "Mo", "Se", "Se", "Mo", "Se", "Se", "Mo", "Se", "S", "Mo", "Te", "S", "Mo", "Te", "S", "Mo", "Te", "S", "Mo", "Te", "S", "Mo", "Te", "S", "Mo", "Te", "S", "Mo", "Te"], "cell": [[8.812341, 0.0, 0.0], [4.40617, 7.631711, 0.0], [0.0, 0.0, 24.016082]], "positions": [[8.812341, 5.087807, 7.0], [7.553435, 6.541467, 8.65918], [8.812341, 5.087807, 10.318361], [3.147265, 3.997563, 7.0], [10.7007, 5.451222, 8.65918], [3.147265, 3.997563, 10.318361], [6.29453, 2.907318, 7.0], [5.035623, 4.360978, 8.65918], [6.29453, 2.907318, 10.318361], [9.441794, 1.817074, 7.0], [8.182888, 3.270733, 8.65918], [9.441794, 1.817074, 10.318361], [3.776718, 0.726829, 7.0], [2.517812, 2.180489, 8.65918], [3.776718, 0.726829, 10.318361], [11.330153, 7.268296, 7.0], [5.665076, 1.090244, 8.65918], [11.330153, 7.268296, 10.318361], [5.665077, 6.178052, 7.0], [0.0, 0.0, 8.65918], [5.665077, 6.178052, 10.318361], [11.0107, 4.894393, 13.657361], [10.381247, 6.711467, 15.126148], [11.0107, 4.894393, 17.016082], [7.863435, 3.804149, 13.657361], [7.233982, 5.621222, 15.126148], [7.863435, 3.804149, 17.016082], [1.568906, 1.62366, 13.657361], [9.751794, 3.440733, 15.126148], [1.568906, 1.62366, 17.016082], [4.71617, 2.713904, 13.657361], [4.086718, 4.530978, 15.126148], [4.71617, 2.713904, 17.016082], [7.233982, 0.533415, 13.657361], [6.604529, 2.350489, 15.126148], [7.233982, 0.533415, 17.016082], [8.492888, 7.074882, 13.657361], [3.457265, 1.260244, 15.126148], [8.492888, 7.074882, 17.016082], [5.345623, 5.984638, 13.657361], [0.31, 0.17, 15.126148], [5.345623, 5.984638, 17.016082]]}, "relaxed": {"symbols": ["Se", "Mo", "Se", "Se", "Mo", "Se", "Se", "Mo", "Se", "Se", "Mo", "Se", "Se", "Mo", "Se", "Se", "Mo", "Se", "Se", "Mo", "Se", "S", "Mo", "Te", "S", "Mo", "Te", "S", "Mo", "Te", "S", "Mo", "Te", "S", "Mo", "Te", "S", "Mo", "Te", "S", "Mo", "Te"], "cell": [[8.812341, 0.0, 0.0], [4.40617, 7.631711, 0.0], [0.0, 0.0, 24.095542]], "positions": [[8.812345, 5.087947, 7.000831], [7.554966, 6.542402, 8.651526], [8.81371, 5.088418, 10.308167], [3.147415, 3.997509, 7.000525], [10.700831, 5.449969, 8.651574], [3.148769, 3.995882, 10.305605], [6.294493, 2.90726, 7.000616], [5.036206, 4.360072, 8.6519], [6.296386, 2.906939, 10.307291], [9.441714, 1.81703, 7.000347], [8.182229, 3.271502, 8.651741], [9.437025, 1.81874, 10.302375], [3.77672, 0.726832, 7.00056], [2.517369, 2.180683, 8.652098], [3.77538, 0.729989, 10.305954], [11.330087, 7.268342, 7.000357], [5.664834, 1.090337, 8.652901], [11.328404, 7.263135, 10.302289], [5.665144, 6.17802, 7.0], [-0.000841, 0.00018, 8.6509], [5.66819, 6.179683, 10.296289], [11.008596, 4.897422, 13.71693], [10.381631, 6.711918, 15.195262], [11.010746, 4.894151, 17.094973], [7.862661, 3.802394, 13.715823], [7.234417, 5.620653, 15.195054], [7.86328, 3.804317, 17.094645], [1.574716, 1.622585, 13.721245], [9.751608, 3.440859, 15.194301], [1.568487, 1.6237, 17.095291], [4.714947, 2.712897, 13.716255], [4.085245, 4.53018, 15.195848], [4.716257, 2.714042, 17.094953], [7.234804, 0.53859, 13.72178], [6.60422, 2.351473, 15.196129], [7.234206, 0.533095, 17.095308], [8.493439, 7.073072, 13.716837], [3.458043, 1.259326, 15.196233], [8.492981, 7.07478, 17.094787], [5.342581, 5.982244, 13.72823], [0.310365, 0.170622, 15.195688], [5.345626, 5.985038, 17.095542]]}}, "run_times": ["r²SCAN+rVV10 relaxation of a free sheet in VASP, on 10×10 k-points, 2 runs (3 atoms): 293 to 472 s each on 16 vCPUs (Intel Xeon).", "r²SCAN and HSE06 bands of a free sheet in VASP, on 18×18 k-points, 2 runs (3 atoms): 258 to 262 s each on 16 vCPUs (Intel Xeon).", "r²SCAN bands of a free sheet with spin–orbit coupling in VASP, on 36×36 k-points, 2 runs (3 atoms): 449 to 470 s each on 16 vCPUs (Intel Xeon).", "r²SCAN+rVV10 search for the stack's spacing in VASP, on 3×3 k-points (42 atoms): 1,662 s on 16 vCPUs (AMD EPYC).", "r²SCAN+rVV10 relaxation of the stack in VASP, on 3×3 k-points (42 atoms): 1,698 s on 16 vCPUs (AMD EPYC).", "r²SCAN+rVV10 energy and dipole of the stack in VASP, on 3×3 k-points (42 atoms): 700 s on 16 vCPUs (Intel Xeon).", "r²SCAN+rVV10 energy and dipole of the stack's lower sheet in VASP, on 3×3 k-points (21 atoms): 430 s on 16 vCPUs (Intel Xeon).", "r²SCAN+rVV10 energy and dipole of the stack's upper sheet in VASP, on 3×3 k-points (21 atoms): 518 s on 16 vCPUs (AMD EPYC)."]}